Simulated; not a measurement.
{"step": "Rh(MeCp)(chd)* → Rh(cyclo[CH2CHCHCHCHCH])(MeCp)* + H*", "covered_by": "O*, 14 in the cell, or 7.9 a nm²", "abbreviations": {"MeCp": "methylcyclopentadienyl, C6H7", "chd": "1,3-cyclohexadiene, C6H8"}, "face": "Rh(211)", "about": "Part of a network of reactions for the thermal atomic layer deposition of Rh on itself. The slab was cut from the crystal at rev-vdW-DF2's lattice (a = 3.811 Å), and is 8.4 Å thick, with its lowest 50% of atoms held. It has (111) terraces three atoms wide, between (100) steps. In rev-vdW-DF2's tests of this slab with Cl, CO and an adatom, a finer k-mesh than the energies' moved an energy of adsorption by up to 0.02 eV (1.3%), a wider cell (where the site was the same) by 0.006 eV (0.4%), and more held layers by 0.03 eV (1.7%), where the percentages are of those energies' mean size. The clean slab has no moment in rev-vdW-DF2, but r²SCAN+rVV10 has a magnetic state that is 2 meV an atom lower, which isn't used.", "method": "Plane-wave PAW DFT in our DFT code. rev-vdW-DF2 made the structures and vibrations, from starts that learned potentials proposed, and r²SCAN+rVV10, optB88-vdW and RPBE are single points on those structures. optB88-vdW is close kin to rev-vdW-DF2, so their agreement shows little. RPBE has no dispersion, so it binds large fragments too weakly, to the slab and to each other. A star marks what is adsorbed. Energies are electronic, with no zero-point energy unless they say so. PET-MAD ran with D3 dispersion. The slab is Rh120, with its lowest 60 atoms held, in a cell of 1.78 nm² by 25 Å, with a dipole correction. Its k-mesh is 2×2 shifted for structures and 2×2 shifted for energies, which are extrapolated from a Gaussian smearing of 0.2 eV. Each energy had a search for lower electronic states. rev-vdW-DF2's also tested for a magnet, and the other methods have spin only where it found one. In a bond or a structure the slab's atoms are marked (s) and the layer's (l), and z is from the slab's highest atom under the layer alone. Atoms count as bonded within 1.22 times the sum of their covalent radii plus 0.1 Å, and hollows of different stacking aren't told apart. Wavenumbers are with the slab held still, so by the reduced mass the stretch of a bond to one of its atoms is too low, by up to about half where that atom is much the lighter. The layer is held still too, so the stretch of a heavy atom's bond to one of its light atoms can be several times too low. The layer's copies are spectators, and whatever the equation names is added to them. Every structure has that same count, which stay whole on the slab but are arranged anew, and its energy is taken against the layer alone, as its own search arranged it, which needn't be the lowest way. What is added can squeeze the spectators into the rest of a small cell, which can cost more than on a wide face at this coverage. Only a metal atom that is added, bare or in a complex, may bond to spectators, and not if one of its ligands is their like. Any other bond to one counts as another species, and so as another step. Whether such a layer would form, or last at a process's temperature, isn't tested here. Each reactant and product is at its lowest found, in a cell of its own with the whole layer. But Rh(MeCp)(chd)* was sought by landing the free molecule, so a lower form may lie behind a barrier. A path may pass through such a form, and the values still count from the given one.", "the_layer_alone_in_rev-vdW-DF2": {"copies_by_their_bonds": {"O to 3 Rh": 13, "O to 2 Rh": 1}}, "search": "The learned potential PET-MAD began 18 scans and 40 guesses with the bonds half made, tried tops in 208 further arrangements of the spectators, and refined the lowest. DFT tried 2 of its lowest paths, and a lower one may exist. Moves between sites, of the spectators too, are taken to be faster than the step.", "known_errors": ["Against 15 barriers of small molecules on Ru, Rh, Ir and NiAl, derived from measurements (three are those of functionals that match molecular beams, one of them RPBE), the mean absolute error was 0.41 eV (46% of the mean size) in rev-vdW-DF2, 0.50 (55%) in r²SCAN+rVV10, 0.35 (39%) in optB88-vdW and 0.16 (18%) in RPBE. On average rev-vdW-DF2 put the 7 from the gas 0.56 eV (77%) too low, the 5 splittings on the surface 0.29 eV (31%) too low and the 3 recombinations 0.28 eV (22%) too high. In rev-vdW-DF2, 29 differences between them of over 0.2 eV (0.87 on average) were 58% off, and 86% had the right sign. So rev-vdW-DF2 missed our pass mark (0.2 eV and 25%, with differences under 50% off and 85% right in sign). RPBE met it. Trends between faces are barely tested. No measured case had a halogen, a precursor or a large ligand, or was on Mo or a silicide.", "In all 26 whole reactions that were checked against tabulated enthalpies (of metal halides, carbonyls and RuO₄), all four methods put the way from the gaseous precursor to the film too far uphill, by a mean 1.6 to 1.9 eV a molecule (47% to 57% of the mean size). Their spread doesn't show this error, and how it's shared among the steps is unknown.", "That check is of clean faces. Among spectators only two values were checked, water's binding among O on Ru and CO's barrier to burning among O on Rh (with 0.44 of a layer, against the measured 0.5), and the mean absolute error was 0.18 eV (20% of the mean size) in rev-vdW-DF2, 0.33 (37%) in r²SCAN+rVV10, 0.18 (21%) in optB88-vdW and 0.27 (30%) in RPBE. These are too few for a pass.", "A lower arrangement may exist. A fragment that is no step's reactant has seldom had such a start.", "Of 161 random states and tops on covered faces, a search twice as long from another seed found one lower by over 0.1 eV for 29 (18%), by 1.12 eV at most, and only a higher one for 25. It found one for 1 of the 2 that had none.", "In 14 random cases with no spin in the narrower cells, VASP's r²SCAN+rVV10 gave the saddles' heights over their two ends within 0.008 eV of this program's on average (1.0% of their mean size), and 0.04 eV at worst."], "outcome": "The top is a saddle that was converged on DFT's forces, with a negative curvature along its mode. DFT relaxations from its two sides gave the structures before and after it. Those could stop at 0.05 eV/Å, so either may be a shelf and no true minimum.", "top_above_the_reactants_eV": {"clean": {"rev-vdW-DF2": 0.25, "r²SCAN+rVV10": 0.36, "optB88-vdW": 0.22, "RPBE": -0.08}}, "top_above_the_free_molecule_eV": {"clean": {"rev-vdW-DF2": -3.06, "r²SCAN+rVV10": -3.59, "optB88-vdW": -3.01, "RPBE": -0.04}}, "entrance": "PET-MAD pressed the molecule through the layer onto the slab and lifted it off in several ways, and DFT relaxed only the highest point of the lowest one or two, with the height of its centre held and springs that keep its bonds from stretching far, which can raise it. A point whose layer then moved by over 0.8 Å is passed over, so the easiest way in may be lower. It lay 3.1 Å from the slab, and at -0.57 eV against the free molecule in rev-vdW-DF2. So no clear barrier over the gas was seen, but the potential may hide one further in.", "rates": {"about": "By transition-state theory, at kT/h over the highest in free energy of the top and the two sides, with no tunnelling, diffusion or count of equivalent paths. Where two fragments meet, a constant is per site, and is to be multiplied by both coverages. The adsorbate's atoms vibrate harmonically on a rigid slab, with imaginary modes and those under 50 cm⁻¹ raised to that, which understates the entropy of what is loosely bound. They leave out the layer's own vibrations and the entropy of its arrangements. The products apart have no energy here, so no rise to them is counted.", "°C": [200, 300, 400], "from_the_gas": {"about": "Of an ideal gas that is trapped at every collision, and then either leaves or takes this step, on 15 sites a nm². It assumes a free way to where the path begins, which may be a ready hole in the layer, so the real chance may be orders of magnitude lower.", "collisions_per_site_and_s_at_10_Pa": [5000.0, 4500.0, 4200.0], "log10_chance_per_collision_if_the_way_in_is_free": {"rev-vdW-DF2": [-4.4, -4.9, -5.3], "r²SCAN+rVV10": [0.0, 0.0, -0.1], "optB88-vdW": [-5.0, -5.5, -5.8], "RPBE": [-47.1, -40.2, -35.3], "range": [47.1, 40.2, 35.2], "range_without_RPBE": [5.0, 5.5, 5.7]}}}, "in_rev-vdW-DF2": {"apart": {"Rh(MeCp)(chd)*": "Rh to 5 Rh; C to 1 Rh (×6)"}, "along_the_path": {"before": {"eV_against_the_top_on_the_structures_mesh": -0.93, "parting_C24–H26_Å": 1.1, "bonded": "Rh to 5 Rh; C to 1 Rh (×6)"}, "top": {"eV_against_the_top_on_the_structures_mesh": 0.0, "parting_C24–H26_Å": 1.56, "bonded": "Rh to 5 Rh; C to 1 Rh (×7); H to 1 Rh"}, "after": {"eV_against_the_top_on_the_structures_mesh": -0.59, "parting_C24–H26_Å": 3.01, "bonded": "Rh to 5 Rh; C to 1 Rh (×7); H to 2 Rh"}}, "at_the_top": {"bonds_to_the_slab_Å": {"Rh1–Rh(s)": [2.54, 2.68, 2.7, 2.71, 2.72], "C6–Rh(s)": [2.06], "C7–Rh(s)": [2.18], "C11–Rh(s)": [2.12], "C13–Rh(s)": [2.27], "C15–Rh(s)": [2.2], "C24–Rh(s)": [2.27], "H26–Rh(s)": [1.63], "C27–Rh(s)": [2.29]}, "own_bonds_Å": {"C2–C6": 1.52, "C6–C7": 1.5, "Rh1–C9": 2.12, "C7–C9": 1.48, "C9–C11": 1.5, "C6–C13": 1.49, "C11–C13": 1.48, "Rh1–C17": 2.22, "C15–C17": 1.47, "Rh1–C19": 2.21, "C17–C19": 1.41, "C19–C21": 1.52, "C21–C24": 1.53, "C15–C27": 1.46, "C24–C27": 1.44}, "bader_charge_e": 0.21, "bader_charges_e": {"Rh1": 0.25, "C2": 0.03, "C6": -0.04, "C7": -0.08, "C9": -0.07, "C11": -0.09, "C13": -0.09, "C15": -0.07, "C17": -0.07, "C19": -0.08, "C21": 0.06, "C24": -0.04, "C27": -0.09}, "work_function_eV": {"the_layer_alone": 5.82, "with_it": 4.63}, "wavenumbers_cm-1": "833i 101 111 121 153 164 181 187 203 219 237 259 268 277 284 325 332 343 392 431 456 537 548 556 558 606 693 709 735 779 786 797 819 822 865 869 889 896 902 917 930 955 961 985 990 992 1009 1054 1077 1086 1120 1150 1182 1190 1200 1206 1219 1269 1286 1300 1309 1348 1353 1359 1381 1392 1421 1424 1461 1850 2909 2909 2952 2960 2982 3006 3014 3016 3018 3020 3025 3035 3039 3048", "to_the_nearest_spectators_Å": ["H28–O(l) 2.19", "H16–O(l) 2.39", "H14–O(l) 2.52"]}}, "notes": ["Rh(MeCp)(chd)* is bound differently on the clean face (Rh to 5 Rh; C to 1 Rh (×5)), so the two faces' values are of unlike states.", "On the clean face, the reactants are still whole on both sides of the saddle, so it only changes how they're bound.", "The two faces' tops are bound in unlike ways, so their difference includes a change of path.", "Where a top lies below the reactants or the products, the barrier is only the rise to the higher of those.", "In RPBE the reactant lies above the free molecule at this structure, so barriers and rates from that state mean little there."], "doubts": ["Some of these results are doubtful; see the notes after them."], "notes_on_the_results": {"doubts": ["Rh(MeCp)(chd)* on the clean face has a ring that lies on the slab, and holds its Rh by only one carbon, so it's well on the way to splitting.", "The top, with the layer, moves an atom of the slab by about 0.89 Å, so it doesn't simply lie on the face as that was cut."]}, "run_times": ["a search for a fragment's layers with the learned potential PET-MAD (160 atoms): 5,590 s on 16 vCPUs (Intel Xeon).", "anneals by molecular dynamics, and relaxations with a learned potential, and not DFT (134 atoms): 45 s on one shared H100.", "relaxations with a learned potential, and not DFT (134 atoms): 1 s on one shared H100.", "rev-vdW-DF2 relaxation of a slab in our DFT code, 5 runs (134 atoms): 206 to 1,100 s each on 16 vCPUs (AMD EPYC, Intel Xeon).", "rev-vdW-DF2 single point on a slab in our DFT code, with a search for lower electronic states, 4 runs (134 to 162 atoms): 62 to 1,200 s each on 16 vCPUs (AMD EPYC, Intel Xeon).", "a search for a fragment's poses with the learned potential PET-MAD (148 atoms): 2,821 s on 16 vCPUs (AMD EPYC).", "a search for a step's saddles with the learned potential PET-MAD, 2 runs (148 to 162 atoms): 4,878 to 5,378 s each on 16 vCPUs (AMD EPYC, Intel Xeon).", "a search for a fragment's poses among spectators with the learned potential PET-MAD (162 atoms): 3,549 s on 16 vCPUs (Intel Xeon).", "rev-vdW-DF2 search for a saddle and its ends in our DFT code, with the learned potential PET-MAD choosing the steps (162 atoms): 3,117 s on 16 vCPUs (AMD EPYC).", "r²SCAN+rVV10 single point on a slab in our DFT code, with a search for lower electronic states, 2 runs (134 to 162 atoms): 552 to 736 s each on 16 vCPUs (Intel Xeon).", "optB88-vdW single point on a slab in our DFT code, with a search for lower electronic states, 2 runs (134 to 162 atoms): 95 to 176 s each on 16 vCPUs (AMD EPYC).", "RPBE single point on a slab in our DFT code, with a search for lower electronic states, 2 runs (134 to 162 atoms): 96 to 305 s each on 16 vCPUs (AMD EPYC, Intel Xeon).", "rev-vdW-DF2 force constants of an adsorbate by finite differences in our DFT code, 5 runs (162 atoms): 1,691 to 6,393 s each on 16 vCPUs (AMD EPYC, Intel Xeon)."]}